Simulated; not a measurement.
{"formula": "La7Y", "space_group": "Fm-3m", "property": "plasma frequency and Fermi velocity", "method": {"name": "r²SCAN", "program": "The DFT code and BoltzTraP2 26.3.1", "known_error": "In our tests on 28 metals, its plasma frequencies missed the measured ones by 13% in the median and were mostly too high, most of all in the magnets Fe and FeSn, at 1.7 and 2.6 times the measured."}, "notes": ["BoltzTraP2 interpolated the bands from 3276 irreducible k-points. The sums over the Fermi surface are at 300 K, without spin–orbit coupling. The plasma frequency is Drude's, unscreened. All electrons are taken to have one mean free path λ, which isn't calculated. Correlations that make electrons heavier are left out."], "structure": {"cell": {"a": 10.539}, "sites": [["La", "4a", 0, 0, 0], ["La", "24d", 0, 0.25, 0.25], ["Y", "4b", 0.5, 0.5, 0.5]], "relaxed_in": "r²SCAN", "starting_structure": "a calculated one from the Alexandria database"}, "values": {"plasma_frequency_eV": 3.19, "rms_fermi_velocity_1e5_m_per_s": 2.85, "resistivity_times_mean_free_path_1e-16_ohm_m2": 15.2}, "ground_state": {"method": "r²SCAN", "program": "dft", "energy_above_hull_meV_per_atom": 16, "magnetic_order": "none"}, "notes_on_the_results": {"notes": ["On their own k-mesh, these sums have 1.76 states per eV and atom at the Fermi level.", "The remaining notes are on the crystal's structure and ground state.", "An estimate puts this formula's other structure higher. It rests on a stored DFT result in the DFT code's r²SCAN+rVV10, shifted by a fit to the scale of the DFT code's r²SCAN. Only the shift depends on a structure that a learned potential relaxed."]}, "run_times": {"this_property": ["r²SCAN single point with band energies, 3 runs (8 atoms, 6×6×6 k-mesh): from 18 s (bands at 35 k-points) to 24 s (bands at 20 k-points) on 4 vCPUs (AMD EPYC), summing to 63 s.", "r²SCAN single point with band energies, 11 runs (8 atoms, 6×6×6 k-mesh): from 14 s (bands at 195 k-points) to 59 s (bands at 1,638 k-points) on 16 vCPUs (AMD EPYC), summing to 5.2 min.", "BoltzTraP2, band interpolation and Boltzmann transport, 6 runs (8 atoms): from 5 s (11 bands, 20 irreducible k-points) to 38 s (13 bands, 1,240 irreducible k-points) on 4 vCPUs (AMD EPYC), summing to 68 s.", "BoltzTraP2, band interpolation and Boltzmann transport (8 atoms, 13 bands, 3,276 irreducible k-points): 3.4 min on 32 vCPUs (AMD EPYC).", "Together these used 3.3 vCPU-hours."]}}